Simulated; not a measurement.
{"formula": "CsAg5Te3", "space_group": "P4_2/mnm", "property": "relaxed structure and ground state", "method": {"name": "BEEF-vdW", "program": "VASP 6.6.1", "in_general": "The crystal is relaxed with density functional theory in VASP, a plane-wave PAW code, using BEEF-vdW, a nonlocal van der Waals functional that was trained on molecules, solids and surfaces, with spin. DFT starts from a learned potential's guess (PET-MAD or PET-OMat) where that lies near the starting structure, and from the starting structure too where the guess goes far. A few collinear magnetic orders are tried wherever a moment survives, and the relaxation keeps the starting symmetry unless such an order lowers it. All this is at 0 K, for perfectly ordered crystals, without zero-point energy, spin–orbit coupling or a Hubbard U. VASP gives the energies, forces and stresses, and our own optimiser moves the atoms and the cell, with the stress corrected for the finite cutoff.", "caveats": ["Spin–orbit coupling, which is left out, may narrow or close this gap. In our tests on 257 tellurides, pooled over methods from PBE and r²SCAN to hybrids and G₀W₀, it took 0.2 eV off the gap in the median, and up to 0.6."]}, "structure": {"cell": {"a": 15.083, "c": 4.715}, "sites": [["Cs", "4f", 0.1143, 0.1143, 0], ["Ag", "4g", 0.1762, 0.8238, 0], ["Ag", "8i", 0.0175, 0.3959, 0], ["Ag", "8i", 0.2137, 0.4203, 0], ["Te", "4f", 0.3997, 0.3997, 0], ["Te", "8i", 0.1712, 0.6167, 0]], "relaxed_in": "BEEF-vdW", "starting_structure": "a measured one from the Crystallography Open Database", "before_relaxation": {"space_group": "P4_2/mnm", "cell": {"a": 14.672, "c": 4.601}, "sites": [["Cs", "4f", 0.1133, 0.1133, 0], ["Ag", "4g", 0.1762, 0.8238, 0], ["Ag", "8i", 0.0177, 0.3955, 0], ["Ag", "8i", 0.2142, 0.4184, 0], ["Te", "4f", 0.4003, 0.4003, 0], ["Te", "8i", 0.1721, 0.6154, 0]]}}, "values": {"volume_Å3_per_atom": 29.8, "density_g_per_cm3": 6.53, "formation_energy_eV_per_atom": -0.31, "band_gap_eV": 0.13, "least_direct_gap_eV": 0.13, "magnetic_order": "none"}, "measured": ["Measured at an unlisted temperature: a = 14.672 Å and c = 4.601 Å (Li et al., Journal of Alloys and Compounds, 1995; COD 1509919). The relaxed volume is 8.3% larger. In the measured cell, the relaxed fractional coordinates put every atom within 0.03 Å of its measured place."], "notes_on_the_results": {"notes": ["Relaxed CsAg₅Te₃: space group P4_2/mnm, 36 atoms in the primitive cell, 29.80 Å³ per atom, 6.53 g/cm³", "Neighbours: Cs has 8 Te (4 at 4.00 and 4 at 4.01 Å) [CsTe₈ cube]. Ag1 has 4 Te (2 at 2.86 and 2 at 3.12 Å) and 4 Ag at 3.23 Å [AgTe₄ tetrahedron, angles 93 to 113°]. Ag2 has 3 Te (1 at 2.85 and 2 at 2.97 Å) and 8 Ag at 2.98 to 3.26 Å. Ag3 has 4 Te (1 at 2.82, 1 at 3.03 and 2 at 3.10 Å) and 5 Ag (1 at 2.98 and 4 at 3.23 Å) [AgTe₄ tetrahedron, angles 99 to 115°]. Te1 has 4 Ag (2 at 2.82 and 2 at 2.86 Å) and 4 Cs at 4.01 Å [TeAg₄Cs₄ square antiprism]. Te2 has 7 Ag at 2.85 to 3.12 Å and 2 Cs at 4.00 Å.", "Formation energy: −0.310 eV per atom, from bcc Cs (space group Im-3m), fcc Ag (space group Fm-3m) and trigonal Te (space group P3_121).", "Magnetism: no moments survive from a start with parallel spins.", "Band gap (BEEF-vdW): 0.13 eV, direct, at Γ. Spin–orbit coupling, which is left out, may narrow or close this gap. In our tests on 257 tellurides, pooled over methods from PBE and r²SCAN to hybrids and G₀W₀, it took 0.2 eV off the gap in the median, and up to 0.6."]}, "run_times": {"this_calculation": ["The learned potential PET-MAD, first guess at the structure, which DFT may not use (36 atoms): 12 s on 4 vCPUs (AMD EPYC).", "VASP, BEEF-vdW single point, 3 runs (36 atoms): from 6.6 min (4 k-points, spin-polarised, light settings) to 14 min (20 k-points) on 32 vCPUs (Intel Xeon), summing to 34 min.", "The learned potential PET-OMat, finite-difference Hessian to precondition DFT's relaxation (36 atoms): 9 s on 4 vCPUs (Intel Xeon).", "VASP, BEEF-vdW relaxation (36 atoms, 20 k-points, 4 steps): 42 min on 32 vCPUs (AMD EPYC).", "VASP, BEEF-vdW single point with band energies (36 atoms, 20 k-points, bands at 42 k-points): 38 min on 32 vCPUs (AMD EPYC).", "Together these used 61 vCPU-hours."]}}